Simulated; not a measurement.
{"film": "amorphous GeS₂", "guest": "Sr", "charge": "0", "method": "Plane-wave PAW DFT in our DFT code, at Γ, in fixed periodic cells with one added atom of the guest. Many starts were proposed by a learned potential, and r²SCAN found every structure here, with a cutoff of 330 eV, coarse grids and a held total spin. Energies are single points at those structures, with a free spin and the program's search for lower electronic states, in r²SCAN, r²SCAN+rVV10 and PBEsol at 570 eV, and in HSE06 and DD-PBE0 at 510 eV. (The cutoffs are smooth, and the program's warnings quote their upper ends, 10% higher.) Another method may prefer another site, spin or path than r²SCAN's. DD-PBE0 is PBE0 with 1/ε∞ of exact exchange, here 0.23. A full shell with a wide gap was tested for a magnetic state only in r²SCAN. There is no spin–orbit coupling, and no thermal or zero-point term. A cell's highest filled and lowest empty Kohn–Sham levels are given where they lie at the guest, shifted for its images, which can put them outside the gap.", "cells": "The film is modelled by 6 periodic cells, with no surface, which were chosen from 10 for a low energy and a wide gap. First a learned NEP potential quenched them from the melt at a median rate of about 0.5 K/ps under 0.3 GPa, and the learned PET-MAD-S 1.6 annealed those. r²SCAN, in an earlier build of our DFT code, then aged each by keeping whichever of over 100 local disturbances lowered it, and r²SCAN+rVV10 relaxed it to zero stress. This record uses 2 of them. ", "check_against_measurements": "This film and charge haven't been checked. In the method's main check, which it missed, singly charged ions' barriers in SiO₂ and As₂Se₃ were about a quarter too low. Six looser comparisons were from 56% too low to 31% too high, and four disputed or doubtful measurements were missed by factors of 2 to 9.", "known_errors": "Cells' barriers scatter by a median 21% of their mean. A missed chain leaves a barrier too high, and a missed site too low. Searched twice as hard from another seed, 11 barriers under 2.8 eV moved by a mean of 7% (37% at worst). Higher ones are usually too high: 11 moved by a mean of 12% (39% at worst), mostly downwards. The RPA, at r²SCAN's structures, differed from 113 full shells' barriers by a mean of 4%, and VASP's r²SCAN from 14 barriers by 1%. In cells four times as large, 9 barriers at charge +1 moved by a mean of 1.4%, and 3 other saddles weren't found again. Real films have rarer and deeper traps, and other defects, than a few small cells do.", "film_alone": {"atoms_in_a_cell": {"Ge": 34, "S": 68}, "density_g_per_cm3": 2.77, "r²SCAN_permittivity_at_Γ_as_a_median_of_three_cells": {"static": 6.29, "optical": 4.33}, "flaws_summed_over_these_cells": {"Ge with 2 bonds": 3, "Ge with 3 bonds": 2}}, "definitions": "A cell's barrier is the highest top on the lowest chain of hops found that takes the guest from its lowest site to a site at least 10 Å away, and counts from the lowest site. The search, in r²SCAN, pulled the guest from the low sites in many directions, ran elastic bands between some of them, converged the saddles that mattered, and relaxed to both sides of each. The other methods were run only at the first site and r²SCAN's one or two highest tops, so they can miss their own highest. It's that atom's own barrier, with no field and no other defect. The charge is the whole cell's, and the barrier has no correction for its images. The film's strain energy is that of its atoms as they stand, with the guest taken away, over the untouched film. Its lasting change compares the last site with the first, each emptied and relaxed. Two of the film's atoms count as bonded up to 0.33 Å over their covalent radii's sum, unless both are Si, Ge, B or P and they share two or more N, O or C neighbours. A bond is listed as broken or made only if their distance also changes by over 0.5 Å, and a metal's contacts with metals, Si or Ge aren't listed.", "this_charge's_mean_energy_over_the_stablest_at_mid-gap_eV": {"r²SCAN": 0.0, "HSE06": 0.0}, "mean_barrier_eV": {"r²SCAN": 1.51, "r²SCAN+rVV10": 1.5, "PBEsol": 1.36, "HSE06": 1.62, "DD-PBE0": 1.62}, "methods_spread_percent_of_r²SCAN's": 17, "methods_agree_on_the_cells'_order": true, "rates": {"about": "log₁₀ of the rate a second of such a move, from each method's mean barrier, with an assumed prefactor of 10¹³ a second, no field, and the film and the charge unchanged. An error of 0.2 eV is 1.5 powers of ten at 400 °C.", "100 °C": {"r²SCAN": -7.4, "r²SCAN+rVV10": -7.3, "PBEsol": -5.4, "HSE06": -8.9, "DD-PBE0": -8.9, "r²SCAN's_slowest_and_fastest_cells": [-10.0, -4.7]}, "400 °C": {"r²SCAN": 1.7, "r²SCAN+rVV10": 1.8, "PBEsol": 2.8, "HSE06": 0.9, "DD-PBE0": 0.9, "r²SCAN's_slowest_and_fastest_cells": [0.2, 3.2]}}, "by_cell": {"cell 1": {"search": "155 pulls and 3 bands met 99 sites and 20 converged saddles, in 6,663 force calls, of which the last 3,694 gained little or nothing.", "barrier_eV": {"r²SCAN": 1.71, "r²SCAN+rVV10": 1.7, "PBEsol": 1.54, "HSE06": 1.84, "DD-PBE0": 1.84}, "r²SCAN": {"lowest_site": {"film's_bonds_changed": {"broken": {"Ge–S": 1}}, "neighbours_Å": "S 2.95, S 2.97, S 3.05, S 3.06, S 3.10, S 3.23, S 3.46", "guest's_Bader_charge_e": 1.58, "cell's_moment_μB": 0, "film's_strain_energy_eV": 2.03, "atoms_within_3.6_Å_of_the_guest_xyz": "S 1.29 -1.93 1.82; S 2.32 -1.14 -1.47; S -1.69 0.91 2.37; S 1.93 2.00 1.26; S -2.03 -2.22 0.75; S -1.00 -1.38 -2.73; S 0.83 1.70 -2.90"}, "highest_top": {"distance_from_the_lowest_site_Å": 3.1, "film's_bonds_changed_since_then": {"broken": {"Ge–S": 1}, "made": {"Ge–S": 1}}, "neighbours_Å": "S 2.90, S 2.94, S 2.94, S 3.05, S 3.38", "guest's_Bader_charge_e": 1.62, "cell's_moment_μB": 0, "film's_strain_energy_eV": 2.38, "atoms_within_3.6_Å_of_the_guest_xyz": "S 0.28 -1.55 2.43; S -2.76 0.62 -0.80; S 1.48 0.49 -2.50; S 2.16 -2.10 -0.49; S -2.07 -2.66 0.18"}, "hops": [{"top_eV": 1.71, "neighbours_at_the_top_Å": "S 2.90, S 2.94, S 2.94, S 3.05, S 3.38", "next_site_eV": 1.13, "neighbours_there_Å": "S 2.98, S 2.99, S 3.00, S 3.04, S 3.10, S 3.25", "guest_moves_Å": 4.7, "film's_largest_move_Å": 1.0, "lesser_sites_passed": 1}, {"top_eV": 1.67, "neighbours_at_the_top_Å": "S 2.85, S 2.88, S 3.02, S 3.04, S 3.39, Ge 3.43", "next_site_eV": 1.14, "neighbours_there_Å": "S 3.00, S 3.06, S 3.11, S 3.14, S 3.15, S 3.27, S 3.29", "guest_moves_Å": 4.4, "film's_largest_move_Å": 0.7, "lesser_sites_passed": 1}, {"top_eV": 1.7, "neighbours_at_the_top_Å": "S 2.91, S 2.95, S 3.07, S 3.14, S 3.44, S 3.51, S 3.56", "next_site_eV": 1.48, "neighbours_there_Å": "S 2.95, S 2.97, S 3.00, S 3.01, S 3.03, S 3.09, Ge 3.40, S 3.46", "guest_moves_Å": 5.1, "film's_largest_move_Å": 1.0, "lesser_sites_passed": 2}, {"top_eV": 1.63, "neighbours_at_the_top_Å": "S 2.87, S 2.94, S 2.94, S 3.19, S 3.21", "next_site_eV": 1.19, "neighbours_there_Å": "S 3.02, S 3.03, S 3.06, S 3.08, S 3.09, S 3.29, S 3.37, S 3.58", "guest_moves_Å": 3.2, "film's_largest_move_Å": 0.4, "lesser_sites_passed": 1}], "film's_bonds_changed_at_the_end": {"broken": {"Ge–S": 1}, "made": {"Ge–S": 1}}, "lasting_change_in_the_film_eV": 0.0}}, "cell 2": {"search": "214 pulls and 6 bands met 65 sites and 23 converged saddles, in 8,188 force calls, of which the last 3,683 gained little or nothing.", "barrier_eV": {"r²SCAN": 1.31, "r²SCAN+rVV10": 1.31, "PBEsol": 1.19, "HSE06": 1.4, "DD-PBE0": 1.4}, "r²SCAN": {"lowest_site": {"film's_bonds_changed": "none", "neighbours_Å": "S 2.90, S 3.00, S 3.06, S 3.24, S 3.32, S 3.35, S 3.53", "guest's_Bader_charge_e": 1.61, "cell's_moment_μB": 0, "film's_strain_energy_eV": 1.55, "atoms_within_3.6_Å_of_the_guest_xyz": "S 2.10 0.78 -1.84; S -2.97 0.05 0.44; S -1.39 1.35 -2.36; S 1.78 -2.65 0.55; S 0.11 -1.84 -2.77; S -0.50 3.26 0.61; S 1.96 1.37 2.59"}, "highest_top": {"distance_from_the_lowest_site_Å": 8.4, "film's_bonds_changed_since_then": {"broken": {"Ge–S": 1}, "made": {"Ge–S": 1}}, "neighbours_Å": "S 2.94, S 2.96, S 2.98, S 3.24, S 3.27, S 3.46, S 3.54", "guest's_Bader_charge_e": 1.61, "cell's_moment_μB": 0, "film's_strain_energy_eV": 2.03, "atoms_within_3.6_Å_of_the_guest_xyz": "S -2.38 0.50 1.65; S 0.80 -1.87 -2.15; S 0.61 2.08 2.04; S -2.11 -2.45 -0.09; S -2.32 0.29 -2.29; Ge -0.45 -0.40 -3.37; S 2.99 -1.65 0.56; S 0.71 1.47 -3.14"}, "hops": [{"top_eV": 1.22, "neighbours_at_the_top_Å": "S 2.87, S 2.90, S 2.94, S 3.04, S 3.07", "next_site_eV": 0.93, "neighbours_there_Å": "S 2.88, S 2.99, S 3.00, S 3.00, S 3.09, S 3.10", "guest_moves_Å": 6.8, "film's_largest_move_Å": 0.7, "lesser_sites_passed": 3}, {"top_eV": 1.17, "neighbours_at_the_top_Å": "S 2.89, S 2.96, S 3.01, S 3.05, S 3.26", "next_site_eV": 0.66, "neighbours_there_Å": "S 2.89, S 3.01, S 3.06, S 3.13, S 3.16, S 3.17", "guest_moves_Å": 3.2, "film's_largest_move_Å": 0.6}, {"top_eV": 1.01, "neighbours_at_the_top_Å": "S 2.89, S 2.96, S 3.07, S 3.15, S 3.18, S 3.19", "next_site_eV": 0.18, "neighbours_there_Å": "S 2.96, S 2.97, S 3.04, S 3.05, S 3.15, S 3.46", "guest_moves_Å": 0.5, "film's_largest_move_Å": 1.7}, {"top_eV": 1.31, "neighbours_at_the_top_Å": "S 2.94, S 2.96, S 2.98, S 3.24, S 3.27, S 3.46, S 3.54", "next_site_eV": 0.65, "neighbours_there_Å": "S 3.05, S 3.12, S 3.16, S 3.19, S 3.22, S 3.23, S 3.23", "guest_moves_Å": 7.6, "film's_largest_move_Å": 0.5, "lesser_sites_passed": 1}, {"top_eV": 1.23, "neighbours_at_the_top_Å": "S 2.84, S 3.01, S 3.05, S 3.22, S 3.38", "next_site_eV": 0.92, "neighbours_there_Å": "S 3.01, S 3.08, S 3.10, Ge 3.20, S 3.22, S 3.35, S 3.39", "guest_moves_Å": 4.0, "film's_largest_move_Å": 0.5}], "film's_bonds_changed_at_the_end": {"broken": {"Ge–S": 1}, "made": {"Ge–S": 1}}, "lasting_change_in_the_film_eV": 0.04}}}, "doubts": ["Some of these results are doubtful; see the notes after them."], "notes_on_the_results": {"doubts": ["At the lowest site in cell 1, the guest binds to or undoes a flaw of the cell's own (Ge with 2 bonds), which may hold some of the charge, and may be rarer in a real film."]}, "run_times": ["further relaxations at one charge, in r²SCAN at the searches' cutoff, in our DFT code, 2 runs (103 atoms): 99 to 104 s each on one H100.", "a stretch of the search for hops, in r²SCAN at the searches' cutoff, in our DFT code, 2 runs (103 atoms): 904 to 994 s each on one H100.", "single points in r²SCAN, with the search for lower states, in our DFT code, 8 runs (102 to 103 atoms): 186 to 2,309 s each on 8 vCPUs (AMD EPYC 9755).", "single points in r²SCAN, then r²SCAN+rVV10, then PBEsol, with the search for lower states, in our DFT code, 6 runs (103 atoms): 121 to 351 s each on 8 vCPUs (AMD EPYC 9755).", "single points in HSE06, then DD-PBE0, with the search for lower states, in our DFT code, 6 runs (103 atoms): 17 to 38 s each on one H100.", "relaxations of the film with the guest taken out, in r²SCAN at the searches' cutoff, in our DFT code, 2 runs (102 atoms): 461 to 712 s each on 4 vCPUs (AMD EPYC 9755)."]}